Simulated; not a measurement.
{"formula": "GdAuPb", "space_group": "F-43m", "property": "magnetic moments under pressure", "method": {"name": "r²SCAN, from cells of slightly less and more volume with the shape and atoms relaxed, at 0 K", "program": "dft", "known_error": "In our tests of r²SCAN on three strongly magnetic metals, the net moment's fall with pressure was within 12% of the measured one in two of them, but three times too small in YFe₂, and in 29 crystals whose d ln m/d ln V was 1 or more, another meta-GGA found no magnetic order in half, and typically differed by a factor of two in the rest."}, "notes": ["The values leave out spin–orbit coupling.", "The remaining notes are on the crystal's structure and ground state.", "r²SCAN can choose the wrong magnetic order in a metal."], "values": {"log_moment_slope_with_log_volume": 0.03, "hydrostatic_bulk_modulus_GPa": 77.5}, "structure": {"cell": {"a": 6.841}, "sites": [["Gd", "4a", 0, 0, 0], ["Au", "4c", 0.25, 0.25, 0.25], ["Pb", "4b", 0.5, 0.5, 0.5]], "relaxed_in": "r²SCAN", "starting_structure": "a measured one from the Crystallography Open Database"}, "ground_state": {"method": "r²SCAN", "program": "dft", "energy_above_hull_meV_per_atom": 0, "magnetic_order": "antiferromagnetic"}, "notes_on_the_results": {"notes": ["With 2% less and more volume (steps of 0.02 in ln V), and the shape and atoms relaxed, in the same magnetic order, the pressure changes by +1.62 and −1.47 GPa, which is a bulk modulus of 77.5 GPa.", "The integral of the spin density's size, which is 2.45 μB per atom, changes by −0.07% when squeezed and by +0.07% when stretched, so d ln m/d ln V is 0.03.", "The remaining notes are on the crystal's structure and ground state.", "Spin–orbit coupling takes the ground state's density of states at the Fermi level from 0.02 to 0.06 per eV per atom."]}, "run_times": {"this_property": ["r²SCAN relaxation in a fixed cell, 5 runs (6 atoms, 500 k-points, spin-polarised): from 11 s (1 step) to 21 s (3 steps) on 16 vCPUs (AMD EPYC), summing to 76 s."]}}